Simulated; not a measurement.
{"formula": "Ag2CO3", "space_group": "P2_1/m", "property": "point defect", "of": {"defect": "Na on Ag's site"}, "method": {"name": "r²SCAN supercell at one k-point, searched from several starting structures in PBEsol, corrected for its size, and set against HSE06's band edges", "program": "VASP 6.6.1, with our DFT code for the band edges and the permittivity, and pydefect 0.10.1 for the correction"}, "notes": ["An electron that might trap itself beside it wasn't sought. Only the nearest neighbours are listed, so longer bonds may be left out.", "The remaining notes are on the crystal's structure and ground state.", "r²SCAN puts Cu's and Ag's filled d levels too high, so such a compound's gap is typically 0.8 to 1.5 eV too narrow, and can close."], "caution": "Some of these results are doubtful; see the notes after them.", "values": {"host_band_gap_eV": 1.88, "stable_charges": [0], "transition_levels": [], "formation_energy_with_fermi_level_at_valence_band_top_eV": {"0": 0.34}, "formation_energy_with_fermi_level_in_mid_gap_eV": 0.34, "growth_for_these_energies": {"chemical_potentials_from_elements_at_0_K_eV": {"Na": -3.16, "Ag": 0.0}, "in_equilibrium_with": ["elemental Ag", "solid CO₂ from the Materials Project", "solid NaAgCO₃ from our own calculations"]}}, "structure": {"cell": {"a": 3.182, "b": 9.643, "c": 4.901, "beta": 93.57}, "sites": [["Ag", "4f", 0.2359, 0.0716, 0.2007], ["C", "2e", 0.7958, 0.25, 0.715], ["O", "2e", 0.9721, 0.25, 0.9607], ["O", "4f", 0.2915, 0.6348, 0.4066]], "relaxed_in": "r²SCAN", "starting_structure": "a measured one from the Crystallography Open Database"}, "ground_state": {"method": "r²SCAN", "program": "our DFT code", "energy_above_hull_meV_per_atom": 0, "magnetic_order": "none"}, "notes_on_the_results": {"notes": ["Charges from +2 to −2 were calculated, in a supercell of 72 atoms whose images lie 9.8 Å apart. There, at one mean-value k-point, away from Γ, VASP relaxed 15 defect structures with PBEsol, and then, with r²SCAN, the best at each charge that the defect held. A relaxation stops, often at its first step in the second functional, once it is predicted to gain under 4 meV more in the first or 8 meV in the second, and that gain is counted. One that runs out of steps may have up to 50 meV left. The size correction (after Kumagai and Oba) uses a static permittivity taken as 8.9 to 16.7 by axis. In our DFT code's perturbation theory with r²SCAN a polar vibration is too near zero in frequency to fix the permittivity, and that vibration is taken as real and very soft.", "Aligned by the mean electrostatic potential, HSE06's valence-band top lies 0.78 eV below r²SCAN's, and its conduction-band bottom 0.30 eV above r²SCAN's, whose gap is 0.80 eV with the supercell's settings. Unless it is said below, a deep level stays put while those edges move, so its depth changes by that edge's shift.", "The defect is neutral at every Fermi level, with no level in the gap.", "At a charge of 0, it has 4 O at 2.22 to 2.35 Å, where Ag had 4 O at 2.22 to 2.70 Å, and lies 0.4 Å off the site.", "By these energies the crystal can't form from O₂ at 1000 K and 1 bar (−1.10 eV for O), so the growth that needs the least of that gas is taken, whether or not it is the best."], "on_the_method": {"known_error": "This sort of defect wasn't checked systematically, but donors' levels deeper than 0.1 eV were 0.4 eV from measured ones on average, and anion vacancies' 0.6 eV; formation energies were 0.5 eV off for Schottky and Frenkel pairs, nearly all in halides, and a like calculation of neutral oxygen vacancies was 0.8 eV off."}}, "run_times": {"this_property": ["Our DFT code, r²SCAN single point (12 atoms, 56 k-points): 8 s on 4 vCPUs (Intel Xeon 6975P-C).", "Our DFT code, HSE06 single point with band energies (12 atoms, 108 k-points, bands at 5 k-points): 65 s on 16 vCPUs (AMD EPYC).", "Our DFT code, r²SCAN single point with band energies (12 atoms, 135 k-points, bands at 4 k-points): 7 s on 4 vCPUs (Intel Xeon).", "Our DFT code, r²SCAN DFPT Γ-point phonons, permittivity and Born charges with their ground state (12 atoms, 96 k-points, further k-points of its own for the field's response): 5.8 min on 4 vCPUs (Intel Xeon Platinum 8375C).", "Our DFT code, r²SCAN DFPT Γ-point phonons with their ground state (12 atoms, 432 k-points): 5 s on one H100 GPU.", "pydefect, finite-size charge corrections, 13 runs: 2 to 3 s each on 4 vCPUs (AMD EPYC), summing to 38 s.", "Its runs, timed or not, include those on the perfect crystal, and any on an element, but not those behind its hull of competing phases."]}}